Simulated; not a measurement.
{"formula": "Nb2Se3", "space_group": "C2/m", "property": "plasma frequency and Fermi velocity", "method": {"name": "r²SCAN+rVV10", "program": "The DFT code and BoltzTraP2 26.3.1", "known_error": "In our tests on 28 metals, its plasma frequencies missed the measured ones by 13% in the median and were mostly too high, most of all in the magnets Fe and FeSn, at 1.7 and 2.6 times the measured."}, "notes": ["BoltzTraP2 interpolated the bands from 2029 irreducible k-points. The sums over the Fermi surface are at 300 K, without spin–orbit coupling. The plasma frequency is Drude's, unscreened. All electrons are taken to have one mean free path λ, which isn't calculated. Correlations that make electrons heavier are left out."], "caution": "Some of these results are doubtful; see the notes after them.", "values": {"plasma_frequency_eV": 1.05, "rms_fermi_velocity_1e5_m_per_s": 2.52, "resistivity_times_mean_free_path_1e-16_ohm_m2": 126, "lowest_plasma_frequency_eV": 0.61, "highest_plasma_frequency_eV": 1.31, "resistivity_times_mean_free_path_along_best_axis_1e-16_ohm_m2": 86.7, "resistivity_times_mean_free_path_along_worst_axis_1e-16_ohm_m2": 243}, "structure": {"cell": {"a": 13.403, "b": 3.352, "c": 11.928, "beta": 123.01}, "sites": [["Nb", "4i", 0.0864, 0, 0.1396], ["Nb", "4i", 0.2507, 0, 0.6058], ["Se", "4i", 0.0828, 0, 0.3527], ["Se", "4i", 0.3183, 0, 0.2869], ["Se", "4i", 0.3967, 0, 0.0273]], "relaxed_in": "r²SCAN+rVV10", "starting_structure": "a calculated one from the Alexandria database"}, "ground_state": {"method": "r²SCAN+rVV10", "program": "dft", "energy_above_hull_meV_per_atom": 91, "magnetic_order": "none"}, "notes_on_the_results": {"notes": ["The plasma frequency is 1.31 eV at 2° from the normal to the ab plane, 1.09 along b and 0.61 at 2° from a, with a root mean square of 1.05. On their own k-mesh, these sums have 0.15 states per eV and atom at the Fermi level.", "The resistivity times λ is 86.7 × 10⁻¹⁶ Ω m² at 4° from the normal to the ab plane, 122 along b and 243 at 4° from a, with a harmonic mean of 126.", "In this method it has few carriers, whose number rests on a slight overlap of the bands, so these figures are only rough.", "The remaining notes are on the crystal's structure and ground state.", "Another structure of this formula, a measured one (COD 2107255) in space group P2_1/m, lies 62 meV per atom below the crystal."]}, "run_times": {"this_property": ["r²SCAN+rVV10 single point with band energies, 8 runs (10 atoms, 225 k-points): from 13 s (bands at 111 k-points) to 37 s (bands at 1,015 k-points) on 16 vCPUs (AMD EPYC), summing to 2.9 min.", "BoltzTraP2, band interpolation and Boltzmann transport, 4 runs (10 atoms, 4 bands): from 3 s (111 irreducible k-points) to 20 s (2,029 irreducible k-points) on 4 vCPUs (AMD EPYC), summing to 31 s.", "Together these used 48 vCPU-minutes."]}}